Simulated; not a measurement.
{"material": "amorphous SiO₂/largely crystalline HfO₂ with an oxide layer of 50% La and 50% Ra", "family": "dipole layers between amorphous silica and largely crystalline hafnia", "design": {"dopant": "La", "codopant": "Ra", "share": 50}, "added_cations_1e14_per_cm2": {"La": 3.63, "Ra": 3.63}, "method": "Learned potentials made this structure. NEP89 quenched the two films, and PET-MAD relaxed them, and then, with every mass set to 25 u, melted the middle of the stack at 5000 K, held it at 3200 K for 4.5 ps, cooled it to 1400 K in 9 ps and then to 100 K, and relaxed it. r²SCAN at 500 eV (PAW, Γ point, dipole correction) then relaxed it for up to 12 steps, towards 0.12 eV/Å. Atoms tagged 0 stayed where the potentials put them, and those tagged 2 moved as one body. The undoped stacks' and crystalline oxides' values were calculated beforehand in the DFT code, with the same PAW files. A threshold shift is the vacuum step of a blank, which is the same stack with a layer of HfO₂, less this stack's.", "check_against_measurements": "This method missed its check: for six elements, differences between mean shifts were 0.32 V off, where 0.25 was allowed and predicting no change gives 0.44. That supports a large change's direction, and not its size. The other quantities are unchecked. No measured shift was compared for Ra.", "limits": "There is no silicon channel, gate metal or fixed charge, and the layer was put at the interface by hand. The potentials have no explicit long-range electrostatics. PET-MAD's energies favour large dipoles more than r²SCAN's do, so it probably exaggerates differences between layers. The slab's free faces can set its gap. The melt's height is fixed by an assumed volume for each oxide, which the added thickness mostly repeats.", "note": "This is one small glass. Its step scatters from glass to glass by 0.6 to 1.2 V, depending on the layer, so only the mean of many is a prediction. A state's shares are as the DFT code divides it among the atoms, and another division would give other shares.", "zero_of_the_shifts": "The blank only adds HfO₂ to HfO₂, which should shift nothing, yet its vacuum step lies 0.26 ± 0.05 V from that of the stack with no layer, for an unknown cause. So the zero of these shifts is unsure by about that much, and those from the blank were mostly more negative than the measured ones.", "threshold_shift_of_all_cells_V": {"mean": -1.103, "standard_error": 0.084, "cells": 127, "mean_from_the_stack_with_no_layer": -0.842}, "r2SCAN": {"vacuum_step_hafnia_less_silica_eV": -2.211, "slab_gap_eV": 3.654, "highest_filled_state_shares": {"Si": 0.04, "O": 0.94, "Hf": 0.0, "La": 0.03, "Ra": 0.0}, "lowest_empty_state_shares": {"Si": 0.0, "O": 0.43, "Hf": 0.56, "La": 0.0, "Ra": 0.01}, "threshold_shift_V": 0.19, "largest_force_left_eV_per_angstrom": 0.1, "dopants": {"La": {"effective_coordination_number": 5.02, "oxygen_bond_angstrom": 2.388, "share_of_its_oxygens_on_Si": 0.5, "share_of_its_oxygens_on_Hf": 0.55}, "Ra": {"effective_coordination_number": 6.38, "oxygen_bond_angstrom": 2.854, "share_of_its_oxygens_on_Si": 0.4, "share_of_its_oxygens_on_Hf": 0.84}}, "Si_O_Si_bridges": 39, "oxygens_on_one_Si": 18, "O_O_bonds": 0}, "structure_from_the_learned_potentials": {"cell_angstrom": [10.5, 10.5, 30.0], "elements": "Si O O Si O O Si O O O O O O O O O O O Si Si O Si O O O O Si Si O O Si O O Si Si O Si O Si Si O O O O Si Si O O O O O O O Si Si O O O Si Si Si O O Si O O O Si O O O Si O Hf Hf O Hf O O O Hf O O Hf O O O O O O Hf Hf Hf O O O O Hf O Hf Hf O O Hf Hf O O Hf O Hf Hf O Hf O Hf O Hf O O O O O Hf O O Hf O O O Hf O O O O O O O O O O O Hf O Hf O O La O Ra O Ra O La La La O O O Ra Ra O O", "tags": "110110010111001001101111011001000100010100000111100100100011011010001010111222122112212221121211222211121221122221121111221122121121211221221112111111111111111111", "positions_angstrom": [[4.008, 9.583, 11.488], [3.404, 6.547, 9.949], [6.627, 9.704, 5.465], [9.249, 0.837, 18.034], [6.939, 6.001, 12.333], [6.718, 4.893, 7.659], [4.509, 2.993, 8.372], [5.875, 2.96, 9.261], [7.6, 8.615, 7.757], [3.005, 0.267, 11.892], [4.011, 5.776, 12.501], [7.19, 10.14, 10.089], [5.556, 5.339, 5.322], [1.045, 4.351, 5.983], [4.197, 9.69, 9.89], [8.348, 3.036, 8.322], [1.243, 9.675, 5.596], [7.615, 4.746, 10.179], [0.299, 6.06, 10.878], [0.204, 8.68, 6.372], [3.283, 8.163, 11.929], [8.954, 0.163, 15.122], [5.262, 9.577, 12.502], [0.732, 7.224, 9.863], [4.457, 6.346, 7.441], [8.526, 0.927, 16.537], [3.024, 6.599, 11.521], [7.862, 9.688, 6.542], [9.864, 2.401, 6.285], [0.334, 4.597, 10.276], [4.021, 10.445, 8.482], [7.293, 3.114, 5.874], [2.915, 6.08, 5.349], [0.587, 3.045, 9.898], [3.371, 5.82, 8.504], [4.822, 3.277, 6.793], [7.117, 3.914, 8.903], [9.135, 8.662, 9.929], [1.555, 5.878, 6.238], [7.723, 6.17, 10.949], [3.652, 4.265, 8.922], [3.831, 10.454, 5.361], [1.917, 5.953, 7.819], [3.85, 1.557, 8.571], [6.113, 4.17, 6.32], [2.401, 1.766, 11.919], [7.028, 7.36, 10.077], [9.671, 6.232, 15.336], [1.009, 1.547, 12.767], [1.891, 1.73, 6.214], [5.171, 9.845, 7.5], [1.975, 2.502, 10.569], [8.015, 0.734, 7.031], [0.844, 2.901, 6.719], [0.086, 4.957, 15.716], [9.223, 9.119, 5.864], [2.683, 10.059, 7.646], [0.941, 3.118, 8.332], [0.217, 8.725, 9.559], [7.591, 8.768, 9.396], [2.395, 0.167, 6.16], [1.516, 6.131, 11.977], [7.284, 8.003, 20.469], [8.362, 2.306, 6.851], [0.681, 9.911, 10.502], [4.749, 7.971, 5.443], [0.517, 7.113, 5.981], [4.431, 6.442, 5.827], [9.292, 6.344, 11.419], [0.293, 8.938, 7.98], [9.846, 2.188, 10.428], [5.069, 9.499, 5.901], [3.502, 2.578, 12.752], [6.768, 2.638, 20.676], [0.516, 1.919, 14.585], [3.708, 9.229, 22.859], [4.825, 7.48, 23.147], [6.19, 0.477, 24.62], [6.699, 5.582, 19.069], [3.706, 5.734, 22.859], [4.823, 0.479, 23.145], [10.047, 4.218, 17.058], [7.133, 4.315, 16.721], [7.488, 9.223, 24.248], [3.708, 2.231, 22.857], [9.84, 7.35, 21.028], [8.958, 5.726, 22.859], [6.234, 2.223, 22.661], [8.632, 0.473, 24.67], [10.35, 3.83, 14.519], [8.364, 7.657, 15.854], [2.24, 9.227, 24.252], [0.602, 6.576, 19.536], [3.384, 3.981, 24.671], [9.315, 5.78, 19.074], [5.073, 3.706, 20.998], [8.632, 3.972, 24.669], [4.822, 3.982, 23.145], [8.637, 7.475, 24.676], [7.485, 2.222, 24.246], [5.906, 6.036, 16.898], [1.873, 5.156, 19.852], [1.165, 6.975, 17.671], [2.237, 2.23, 24.247], [2.845, 6.842, 16.563], [0.941, 3.98, 24.621], [8.959, 9.223, 22.859], [2.49, 9.102, 21.022], [2.508, 8.759, 16.21], [10.076, 7.475, 23.151], [10.072, 3.974, 23.146], [0.988, 9.218, 22.668], [7.488, 5.724, 24.248], [2.23, 2.284, 15.359], [8.324, 9.755, 20.732], [3.389, 7.482, 24.678], [5.455, 2.846, 17.071], [1.342, 8.64, 19.456], [6.909, 6.421, 15.069], [4.624, 1.091, 17.244], [6.236, 9.221, 22.664], [6.196, 7.475, 24.621], [8.395, 4.074, 18.307], [3.903, 7.702, 20.921], [6.191, 3.978, 24.619], [2.237, 5.73, 24.251], [6.696, 2.674, 18.688], [0.984, 2.223, 22.663], [9.98, 0.303, 21.102], [0.911, 9.136, 17.409], [6.235, 5.725, 22.663], [5.338, 2.949, 15.06], [0.985, 5.724, 22.665], [8.213, 4.011, 20.665], [9.271, 2.288, 18.748], [3.383, 0.481, 24.67], [8.957, 2.222, 22.855], [8.44, 10.17, 18.795], [0.946, 7.474, 24.626], [0.942, 0.479, 24.621], [6.948, 7.712, 17.256], [7.992, 6.182, 20.588], [4.38, 6.294, 15.352], [10.073, 0.474, 23.146], [4.285, 7.044, 17.934], [0.092, 10.496, 15.298], [3.404, 4.197, 14.298], [3.318, 0.216, 20.515], [4.039, 0.506, 14.732], [8.107, 9.331, 14.75], [1.573, 2.258, 19.745], [4.412, 4.439, 17.546], [5.51, 7.368, 13.389], [4.226, 5.568, 19.872], [9.178, 0.316, 11.28], [1.692, 5.341, 15.656], [9.664, 8.558, 17.026], [6.893, 0.61, 20.762], [5.472, 9.553, 18.744], [7.645, 3.896, 13.859], [8.887, 1.262, 13.92], [0.364, 0.501, 17.98]]}, "structure_after_r2SCAN": {"cell_angstrom": [10.5, 10.5, 30.0], "elements": "Si O O Si O O Si O O O O O O O O O O O Si Si O Si O O O O Si Si O O Si O O Si Si O Si O Si Si O O O O Si Si O O O O O O O Si Si O O O Si Si Si O O Si O O O Si O O O Si O Hf Hf O Hf O O O Hf O O Hf O O O O O O Hf Hf Hf O O O O Hf O Hf Hf O O Hf Hf O O Hf O Hf Hf O Hf O Hf O Hf O O O O O Hf O O Hf O O O Hf O O O O O O O O O O O Hf O Hf O O La O Ra O Ra O La La La O O O Ra Ra O O", "tags": "110110010111001001101111011001000100010100000111100100100011011010001010111222122112212221121211222211121221122221121111221122121121211221221112111111111111111111", "positions_angstrom": [[3.878, 9.709, 11.528], [3.387, 6.552, 9.954], [6.627, 9.704, 5.465], [8.978, 1.325, 18.219], [6.91, 6.12, 12.358], [6.718, 4.893, 7.659], [4.509, 2.993, 8.372], [5.878, 2.953, 9.256], [7.6, 8.615, 7.757], [2.915, 0.409, 11.983], [3.945, 5.911, 12.549], [7.176, 10.16, 10.085], [5.556, 5.339, 5.322], [1.045, 4.351, 5.983], [4.141, 9.776, 9.935], [8.348, 3.036, 8.322], [1.243, 9.675, 5.596], [7.57, 4.772, 10.182], [0.27, 6.103, 10.872], [0.204, 8.68, 6.372], [3.165, 8.261, 11.881], [8.763, 0.555, 15.331], [5.127, 9.702, 12.551], [0.737, 7.289, 9.894], [4.457, 6.346, 7.441], [8.293, 1.364, 16.7], [2.969, 6.676, 11.515], [7.862, 9.688, 6.542], [9.864, 2.401, 6.285], [0.318, 4.657, 10.23], [4.021, 10.445, 8.482], [7.293, 3.114, 5.874], [2.915, 6.08, 5.349], [0.576, 3.098, 9.891], [3.371, 5.82, 8.504], [4.822, 3.277, 6.793], [7.117, 3.914, 8.903], [9.134, 8.718, 9.933], [1.555, 5.878, 6.238], [7.686, 6.191, 10.963], [3.652, 4.265, 8.922], [3.831, 10.454, 5.361], [1.917, 5.953, 7.819], [3.85, 1.557, 8.571], [6.113, 4.17, 6.32], [2.274, 1.898, 12.027], [7.031, 7.383, 10.063], [9.476, 6.572, 15.428], [0.852, 1.687, 12.836], [1.891, 1.73, 6.214], [5.171, 9.845, 7.5], [1.932, 2.568, 10.618], [8.015, 0.734, 7.031], [0.844, 2.901, 6.719], [-0.086, 5.329, 15.898], [9.223, 9.119, 5.864], [2.683, 10.059, 7.646], [0.941, 3.118, 8.332], [0.212, 8.778, 9.562], [7.589, 8.786, 9.395], [2.395, 0.167, 6.16], [1.475, 6.162, 11.987], [6.993, 8.574, 20.707], [8.362, 2.306, 6.851], [0.668, 9.989, 10.481], [4.749, 7.971, 5.443], [0.517, 7.113, 5.981], [4.431, 6.442, 5.827], [9.264, 6.37, 11.404], [0.293, 8.938, 7.98], [9.82, 2.242, 10.377], [5.069, 9.499, 5.901], [3.282, 2.781, 12.894], [6.472, 3.243, 20.89], [0.38, 2.187, 14.656], [3.364, 9.832, 23.072], [4.481, 8.084, 23.361], [5.846, 1.081, 24.833], [6.434, 6.099, 19.309], [3.362, 6.337, 23.073], [4.479, 1.083, 23.358], [9.812, 4.737, 17.282], [6.911, 4.795, 16.921], [7.145, 9.826, 24.462], [3.364, 2.835, 23.071], [9.581, 7.93, 21.22], [8.614, 6.33, 23.073], [5.89, 2.827, 22.875], [8.289, 1.077, 24.884], [10.274, 4.112, 14.772], [8.188, 8.021, 16.026], [1.896, 9.831, 24.466], [0.311, 7.18, 19.644], [3.04, 4.585, 24.885], [9.03, 6.343, 19.245], [4.772, 4.329, 21.224], [8.289, 4.575, 24.882], [4.479, 4.586, 23.359], [8.294, 8.079, 24.89], [7.141, 2.826, 24.459], [5.634, 6.492, 16.97], [1.57, 5.799, 20.069], [0.984, 7.51, 17.792], [1.893, 2.833, 24.461], [2.608, 7.342, 16.619], [0.597, 4.583, 24.835], [8.616, 9.826, 23.072], [2.174, 9.653, 21.206], [2.276, 9.254, 16.259], [9.733, 8.078, 23.364], [9.729, 4.578, 23.359], [0.644, 9.822, 22.882], [7.144, 6.327, 24.462], [2.084, 2.521, 15.419], [8.007, 10.339, 20.932], [3.045, 8.085, 24.892], [5.246, 3.316, 17.242], [1.101, 9.206, 19.586], [6.716, 6.836, 15.18], [4.574, 1.512, 17.361], [5.892, 9.825, 22.878], [5.852, 8.079, 24.835], [8.146, 4.602, 18.513], [3.622, 8.276, 21.128], [5.847, 4.581, 24.833], [1.893, 6.334, 24.465], [6.426, 3.251, 18.927], [0.64, 2.827, 22.877], [9.658, 0.916, 21.323], [0.659, 9.662, 17.458], [5.891, 6.328, 22.877], [5.126, 3.449, 15.237], [0.642, 6.327, 22.879], [7.97, 4.571, 20.923], [8.975, 2.784, 18.917], [3.04, 1.084, 24.883], [8.613, 2.826, 23.069], [8.13, 10.691, 18.995], [0.602, 8.078, 24.84], [0.598, 1.083, 24.834], [6.736, 8.097, 17.384], [7.718, 6.756, 20.756], [4.145, 6.734, 15.42], [9.73, 1.077, 23.36], [4.047, 7.535, 17.994], [-0.101, 10.843, 15.569], [3.181, 4.49, 14.418], [2.988, 0.773, 20.761], [4.057, 0.819, 14.819], [7.947, 9.708, 14.957], [1.099, 2.744, 20.065], [4.18, 4.906, 17.713], [5.422, 7.532, 13.362], [3.924, 6.124, 19.996], [9.158, 0.394, 11.261], [1.507, 5.739, 15.835], [9.417, 8.946, 17.268], [6.612, 1.213, 20.997], [5.225, 9.973, 18.895], [7.572, 4.298, 14.197], [8.744, 1.62, 14.11], [0.074, 0.958, 18.195]]}, "run_times": ["melt and quench of 2 cells with the learned potential PET-MAD, 64 runs (162 atoms): 2,928 to 5,736 s each on 4 vCPUs (AMD EPYC, Intel Xeon).", "r²SCAN relaxation, 128 runs (162 atoms): 255 to 2,929 s each on 16 vCPUs (AMD EPYC, Intel Xeon).", "HSE06 single point, 4 runs (162 atoms): 498 to 577 s each on 16 vCPUs (AMD EPYC)."]}